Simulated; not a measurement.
{"formula": "BaCuSF", "space_group": "P4/nmm", "property": "point defect", "of": {"defect": "S vacancy"}, "method": {"name": "DD-RSH-CAM supercell at one k-point, with the atoms held where r²SCAN left them after a search in PBEsol, and corrected for its size", "program": "VASP 6.6.1, with our DFT code for the band gap and the permittivities, and pydefect 0.10.1 for the correction", "known_error": "Seven anion vacancies' levels were 0.2 eV from measured ones on average."}, "notes": ["Charges from +2 to 0 were calculated, in a supercell of 64 atoms whose images lie 11.6 Å apart. There, at one mean-value k-point, away from Γ, VASP relaxed six defect structures with PBEsol, and then, with r²SCAN, the best at each charge that the defect held. A relaxation stops, often at its first step in the second functional, once it is predicted to gain under 4 meV more in the first or 8 meV in the second, and that gain is counted. One that runs out of steps may have up to 50 meV left. The size correction (after Kumagai and Oba) uses a static permittivity of 12.2 to 14.0 by axis.", "The remaining notes are on the crystal's structure and ground state.", "r²SCAN puts Cu's and Ag's filled d levels too high, so such a compound's gap is typically 0.6 to 1.1 eV too narrow, and can close."], "caution": "Some of these results are doubtful; see the notes after them.", "values": {"host_band_gap_eV": 3.75, "stable_charges": [2, 0], "further_charges_may_be_stable": true, "transition_levels": [{"charges": "+2/0", "above_valence_band_eV": 1.41, "below_conduction_band_eV": 2.34}]}, "structure": {"origin_choice": 2, "cell": {"a": 4.092, "c": 9.071}, "sites": [["Ba", "2c", 0.25, 0.25, 0.3209], ["Cu", "2a", 0.75, 0.25, 0], ["S", "2c", 0.25, 0.25, 0.8568], ["F", "2b", 0.75, 0.25, 0.5]], "relaxed_in": "r²SCAN", "starting_structure": "a calculated one from the Materials Project"}, "ground_state": {"method": "r²SCAN", "program": "our DFT code", "energy_above_hull_meV_per_atom": 0, "magnetic_order": "none"}, "notes_on_the_results": {"notes": ["VASP then ran DD-RSH-CAM on three of the defect's structures and on the perfect cell, with the atoms held. Those are the states that were stable in r²SCAN or might become so, and the hybrid hasn't tested any other charge. The valence-band top is the perfect cell's highest level, moved by r²SCAN's step from its k-point to the true top, and the gap of 3.7 eV is DD-RSH-CAM's by our DFT code. DD-RSH-CAM's share of exact exchange falls from 100% at short range to 20% at long range, which is the inverse of the crystal's electronic permittivity, and is half way between at 0.4 Å. In our tests DD-RSH-CAM gives Cu₂O its measured gap, but makes those of CuCl, CuBr and CuI 0.5 to 0.8 eV too wide.", "As the Fermi level rises through the gap, the defect's charge goes from +2 to 0. (+2/0) lies 1.41 eV above the valence-band top and 2.34 eV below the conduction-band bottom. It takes more than one electron at once, but there the charge +1 lies 0.06 eV higher, so near that a negative U isn't shown. No negative state was found to be stable in the gap.", "Counting from the valence-band top, the study from r²SCAN's energies, in HSE06's gap of 2.8 eV, has (+2/0) at 0.78 eV. That puts (+2/0) 1.98 eV below HSE06's conduction-band bottom.", "At a charge of +2, its 4 nearest Cu (at first 2.42 Å away) move about 0.5 Å outwards. At a charge of 0, its 4 nearest Cu (at first 2.42 Å away) move about 0.3 Å inwards.", "No run was made at a negative charge, since the search stops where PBEsol shows no level of the defect's own for more electrons, so such a state isn't ruled out."]}, "run_times": {"this_property": ["Our DFT code, r²SCAN DFPT permittivity and Born charges with their ground state (8 atoms, 100 k-points, further k-points of its own for the field's response): 39 s on 4 vCPUs (AMD EPYC).", "Our DFT code, RPA@r²SCAN dielectric matrix at one q-point with its ground state (8 atoms, 4 k-points, 634 empty bands, 150 eV screening cutoff): 11 s on 16 vCPUs (Intel Xeon).", "Our DFT code, DD-RSH-CAM single point (8 atoms, 64 k-points): 23 s on 16 vCPUs (AMD EPYC).", "Our DFT code, r²SCAN single point (8 atoms, 64 k-points): 16 s on 4 vCPUs (AMD EPYC 7R43).", "Our DFT code, HSE06 single point (8 atoms, 64 k-points): 10 s on 16 vCPUs (AMD EPYC).", "Our DFT code, r²SCAN single point with band energies (8 atoms, 128 k-points, bands at 4 k-points): 4 s on 4 vCPUs (AMD EPYC 9R45).", "Our DFT code, r²SCAN DFPT Γ-point phonons, permittivity and Born charges with their ground state (8 atoms, 100 k-points, further k-points of its own for the field's response): 63 s on 4 vCPUs (Intel Xeon 6975P-C).", "pydefect, finite-size charge corrections, 8 runs: 2 to 3 s each on 4 vCPUs (AMD EPYC), summing to 17 s.", "Its runs, timed or not, include those on the perfect crystal, and the semilocal search for the defect's structures."]}}